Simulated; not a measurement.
{"formula": "Ca5Mg2Ga", "space_group": "Pbam", "property": "orbital make-up of the electronic states", "method": {"name": "r²SCAN, with Löwdin's projections of the states", "program": "our DFT code", "known_error": "In our tests on 61 crystals, our DFT code and VASP agreed within 0.05 eV on a centre and 1 point on a share nine times in ten, but another choice of orbitals often changes a share by 10 to 60% of itself, and typically moves a centre by 0.1 eV, or by 0.3 for an early metal's d and 0.7 for a metal's p."}, "notes": ["Our DFT code projects the states on free atoms' orbitals, made orthogonal by Löwdin's method, and our own script averages over energy, so counts and shares are approximate.", "A shell's centre is the mean energy of the middle 80% of its filled states, over all its element's atoms, and its marks are the means around their 10% and 90% points. Its count includes its share of the bonds, so a formally empty shell has one too.", "Energies are from the Fermi level, and states are counted down to −17 eV. A shell may have gaps between its marks, so its centre is a mean and needn't be a level. Weight in a distant band can pull a mark far out, and the centre too.", "Densities of states are of both spins, and are converged to about 5%, except beside narrow peaks and in dips. Those at the Fermi level are averaged over about 0.1 eV, so beside a steep edge they take in its tail.", "The rest of the states lies in shells that aren't named, such as most elements' outer s, or in no orbital, as between the atoms. Most metals' empty p shells aren't projected on, so their neighbours' counts and shares take in part of that weight.", "The empty d shell of Ca is projected on for the shares, and not for the counts.", "The d shell of Ca is wide enough to take in part of the neighbours' states, so its weight at the Fermi level can be too high."], "values": {"filled_shells": {"Ga 4s": {"electrons_per_atom": 1.7, "centre_eV": -5.7, "lower_mark_eV": -6.2, "upper_mark_eV": -2.7}, "Ga 4p": {"electrons_per_atom": 3.6, "centre_eV": -1.15, "lower_mark_eV": -2.6, "upper_mark_eV": -0.3}}, "states_at_the_fermi_level_per_eV_per_atom": 0.74, "mean_states_per_eV_per_atom_in_ranges_from_the_fermi_level": {"−1.5 to 0 eV": 0.68, "−0.3 to 0 eV": 0.77, "0 to 0.3 eV": 0.65, "0 to 1.5 eV": 0.79}, "shares_at_the_fermi_level_percent": {"Ca 3d": 54, "Ga 4p": 12, "the rest": 34}, "states_at_the_fermi_level_per_eV_per_atom_of_its_element": {"Ca 3d": 0.64, "Ga 4s": 0.019, "Ga 4p": 0.72}}, "structure": {"cell": {"a": 7.062, "b": 13.528, "c": 5.39}, "sites": [["Ca", "2a", 0, 0, 0], ["Ca", "4g", 0.1113, 0.2801, 0], ["Ca", "4h", 0.1635, 0.5977, 0.5], ["Mg", "4h", 0.1416, 0.8603, 0.5], ["Ga", "2c", 0, 0.5, 0]], "relaxed_in": "r²SCAN", "starting_structure": "a calculated one from the Alexandria database"}, "ground_state": {"method": "r²SCAN", "program": "our DFT code", "energy_above_hull_meV_per_atom": 59, "magnetic_order": "none"}, "notes_on_the_results": {"notes": ["Within 1.5 eV of the Fermi level the density of states, per eV and atom and averaged over about 0.1 eV, is highest (1.03) at +0.70 eV. Within 1.5 eV of the Fermi level it is lowest (0.43) at the lower end of that range."]}, "run_times": {"this_property": ["Our DFT code, r²SCAN single point with density of states, 2 runs (16 atoms, 105 k-points, 600-point k-mesh for the density of states): 44 to 48 s each on 16 vCPUs (AMD EPYC).", "Of these, the runs added for the analysis of the shells (methods run: r²SCAN) used 12 vCPU-minutes.", "Of these, the runs added for the analysis of the Fermi level (methods run: r²SCAN) used 13 vCPU-minutes.", "A calculation may also rest on runs that weren't added for it."]}}